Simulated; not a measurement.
{"compound": "Mn(C7H11)(CO)3", "formula": "C10H11MnO3", "g_per_mol": 234.1, "ligands_with_charges_guessed_from_their_bond_lengths": {"C7H11": "C=C(C)[CH-]C(=C)C, bound by 5 C", "CO": "[C-]#[O+], bound by 1 C"}, "crystal": "The start is a measured structure (at 172 K, de la Cruz Cruz et al., 2014, doi:10.1021/om401017t; COD 4082505). As it's used here, it's in P2_1/m and is made of molecules, with 2 C10H11MnO3 in a primitive cell.", "method": "Plane-wave PAW DFT in VASP 6.6.1, at 520 eV, without spin–orbit coupling. rev-vdW-DF2 relaxed the crystal, with its cell and in its starting symmetry unless a mode at Γ proved clearly unstable, and the free molecule. r²SCAN-D4, r²SCAN+rVV10 and, in all but the dearest crystals, PBE0-D4 are single points on those structures. The compound is taken to stay this crystal and to evaporate whole: melting, other crystal forms, the loss of a ligand and decomposition weren't calculated, so a value doesn't show that it can be sublimed. Each molecule is in a cube that keeps it over 9 Å from its images, with a dipole correction. The crystal's k-mesh is 3×3×2 for its energies, in a primitive cell of 5.8×6.4×13.2 Å. PBE0's exact exchange is cut off at 7 Å in both phases. No larger or smaller molecule was tried in the vapour. Every method shares rev-vdW-DF2's harmonic vibrations. The crystal has no thermal expansion or disorder, which overstates the entropy of sublimation and the pressure. The gas is ideal, with one conformer and any mirror image. Above its melting point the real pressure is the liquid's, which is lower. The vibrations come from finite differences, of 0.007 Å in the gas and 0.007 Å in the crystal, in a cell of 200 atoms at one k-point, with Phonopy and no dipole–dipole correction. Imaginary modes count as real, and none as under 8 cm⁻¹. By our own approximation, each group that can turn has a weak further spring, so that its entropy tends to a free rotor's and doesn't grow without limit.", "known_errors": ["In a check against measurements, rev-vdW-DF2 met our marks for enthalpies and temperatures, but missed our mark for changes between like compounds. They're mostly halides, carbonyls, cyclopentadienyls and β-diketonates, with no amide or alkoxide. Some vibrations, single points and gases' shapes were redone after its first scores.", "On 69 measured crystals the enthalpy's mean error was 13% in rev-vdW-DF2, 13% in r²SCAN-D4, 19% in r²SCAN+rVV10 and 11% in PBE0-D4, with biases of +8%, +3%, +17% and +3%. Part of that is the measurements', as two of one compound differ by 13% on average, in the 39 that have several. In rev-vdW-DF2 the change between 92 like pairs was off by 14 kJ/mol (81% of its mean size), with the right sign in 40 of the 53 changes of 10 kJ/mol or more.", "On 29, the kelvins at which a measured pressure is reached were off by 8%, 12%, 8% and 12%, in that order of methods, and the pressures by a mean 1.0, 1.6, 1.0 and 1.7 powers of ten. For the 16 metal-organics, hypothetical packings included, log10 of the calculated pressure over the measured one averaged +1.2, +1.9, +0.1 and +2.4, and 9 M(acac)3's entropies of sublimation were 12 to 20% too high, which r²SCAN+rVV10's high enthalpies offset.", "Hypothetical packings were off by 24% in 25 enthalpies and 15% in 6 temperatures, in rev-vdW-DF2. The worst temperature, ZrBr4's, was off by -44%.", "A second DFT program, our DFT code, repeated 44 early crystals' static energies on the same structures. It differed by a mean 1.5% in r²SCAN+rVV10, but was always lower in rev-vdW-DF2: by 4 to 7% for compounds with carbon, and by up to 18% for halides.", "In small crystals, 680 eV (six tested) or finer grids (five) moved the static energies by 0.6% at most. Another 3 Å on the least vacuum and the mesh's least repeat (eleven) moved them by up to 0.3%, or 2% in SbI3. A larger cell for the vibrations moved six crystals' entropies by up to 1.6%, and their lowest optical modes by up to 7%, but in 39 whose first cell had forces of over 0.04 eV/Å it moved the entropy by up to 6%, and in 17 of those a low mode by 10 to 58%. ", "For a random 30 early molecules of over 35 atoms, a longer search of the gas's shapes, from another seed, gained at most 0.6 kJ/mol (0.3% of the static energy). "], "spin": {"net_unpaired_electrons": "0", "about": "No other spin of the crystal's own molecule was calculated."}, "sublimation": [{"change": "Mn(C7H11)(CO)3, crystal → Mn(C7H11)(CO)3, gas", "static_energy_kJ_per_mol": {"rev-vdW-DF2": 90.9, "r²SCAN-D4": 84.0, "r²SCAN+rVV10": 97.5, "PBE0-D4": 77.6, "range": "19.9 kJ/mol, 23% of their mean size"}, "enthalpy_at_298_K_kJ_per_mol": {"rev-vdW-DF2": 85.9, "r²SCAN-D4": 78.9, "r²SCAN+rVV10": 92.5, "PBE0-D4": 72.5, "range": "20.0 kJ/mol, 24% of their mean size"}, "entropy_at_298_K_and_1_bar_J_per_mol_K": 204, "zero_point_change_kJ_per_mol": -3.2}], "vapour_pressure_over_the_crystal": {"°C": [0, 25, 50, 100], "log10_Pa": {"r²SCAN-D4": [1.9, 2.9, 4.6], "r²SCAN+rVV10": [-2.0, -0.5, 2.7], "PBE0-D4": [3.0, 4.0, 5.5]}, "K_at_which_it_is_133_Pa_(1_Torr)": {"rev-vdW-DF2": 331, "r²SCAN-D4": 304, "r²SCAN+rVV10": 357, "PBE0-D4": 280, "range": "77 K, 24% of their mean size"}}, "parts_of_the_first_static_energy_kJ_per_mol": {"parting_the_rigid_molecules_in_rev-vdW-DF2": 91.8, "their_relaxing_in_the_gas_in_rev-vdW-DF2": -0.9, "the_D4_term_of_r²SCAN-D4": 50.3, "the_D4_term_of_PBE0-D4": 84.7}, "in_rev-vdW-DF2": {"mean_bonds_Å": {"measured": {"Mn–C": 2.039}, "relaxed_crystal": {"Mn–C": 2.031}, "gas": {"Mn–C": 2.027}}, "crystal": {"density_g_per_cm3": 1.584, "short_contacts_between_molecules_Å": {"O···H": 2.42, "C···H": 2.99, "C···C": 3.56, "Mn···C": 4.38}, "lowest_optical_modes_at_Γ_cm-1": "24 34 37 42 55 57 67 85 92 93 99 106", "space_group": "P2_1/m", "hall_symbol": "-P 2yb", "cell_Å_and_degrees": [5.822, 13.193, 6.441, 90.0, 97.157, 90.0], "fractional_sites": "Mn 0.5916 0.7500 0.5390; O 0.8893 0.9013 0.3653; O 0.2298 0.7500 0.1749; C 0.7704 0.8426 0.4368; C 0.3741 0.7500 0.3182; C 0.7394 0.9385 0.8589; C 0.3712 0.8581 0.6859; C 0.6827 0.7500 0.8743; C 0.5878 0.8467 0.8099; H 0.9249 0.9199 0.8755; H 0.7037 0.9975 0.7383; H 0.7019 0.9714 0.0086; H 0.3336 0.9327 0.6165; H 0.2179 0.8160 0.7143; H 0.8564 0.7500 0.9613"}, "gas": {"Mn(C7H11)(CO)3": {"search": "The learned potential OrbMol-v2 relaxed 48 shaken starts, with any groups turned, and no other isomer tried. DFT relaxed the shape that it has in the crystal's start, and the potential's lowest. They ended within 0.3 kJ/mol.", "ligand_atoms_at_bonding_distance": "Mn has 8 C", "dipole_D": 4.57, "symmetry_within_0.3_Å": {"symmetry_number": 1}, "lowest_modes_cm-1": "51 82 83 101 111 115 168 186 199 205 231 277", "structure_Å": "Mn 0.227 0.043 0.054; O 1.067 -2.739 0.601; O 1.389 -0.408 -2.628; O 2.595 1.346 1.230; C 0.720 -1.642 0.401; C 0.916 -0.214 -1.578; C 1.681 0.806 0.750; C -2.056 -1.681 1.653; C -1.656 1.215 -2.359; C -0.705 0.426 2.006; C -0.475 2.094 -0.304; C -1.914 0.059 -0.148; C -1.569 -0.332 1.181; C -1.364 1.155 -0.878; H -2.213 -2.384 0.823; H -1.349 -2.130 2.365; H -3.015 -1.549 2.180; H -1.854 0.223 -2.787; H -0.824 1.678 -2.908; H -2.547 1.845 -2.521; H -0.327 -0.079 2.899; H -0.778 1.504 2.105; H 0.061 2.739 -1.005; H -0.635 2.538 0.673; H -2.536 -0.640 -0.714"}}}, "run_times": ["r²SCAN single point on a molecule, to choose its spin, in VASP (25 atoms): 43 s on 16 vCPUs (Intel Xeon).", "rev-vdW-DF2 relaxation of a crystal and its cell in VASP (50 atoms): 662 s on 16 vCPUs (AMD EPYC).", "rev-vdW-DF2 force constants of a crystal by finite differences in VASP, 2 runs (200 atoms): 8,922 to 11,716 s each on 16 vCPUs (AMD EPYC, Intel Xeon).", "phonons and free energies from the force constants, in Phonopy (50 atoms): 3 s on 4 vCPUs (Intel Xeon).", "single points on a crystal, up to r²SCAN+rVV10, in VASP (50 atoms): 302 s on 16 vCPUs (Intel Xeon).", "single points on a crystal, up to PBE0, in VASP (50 atoms): 4,020 s on 16 vCPUs (AMD EPYC).", "rev-vdW-DF2 single point on a molecule in its crystal's shape, in VASP (25 atoms): 79 s on 16 vCPUs (Intel Xeon).", "a search of a molecule's shapes, with the learned potential OrbMol-v2 (25 atoms): 64 s on 8 vCPUs (Intel Xeon).", "rev-vdW-DF2 relaxation of a molecule in VASP, 2 runs (25 atoms): 859 to 1,062 s each on 16 vCPUs (AMD EPYC, Intel Xeon).", "rev-vdW-DF2 force constants of a molecule by finite differences in VASP, 2 runs (25 atoms): 1,322 to 1,433 s each on 16 vCPUs (AMD EPYC, Intel Xeon).", "single points on a molecule, up to r²SCAN+rVV10, in VASP (25 atoms): 288 s on 16 vCPUs (AMD EPYC).", "single points on a molecule, up to PBE0, in VASP (25 atoms): 146 s on 16 vCPUs (AMD EPYC)."]}